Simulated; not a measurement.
{"formula": "Sn2O(CN2)", "space_group": "Pccn", "property": "Raman spectrum", "method": {"name": "harmonic modes at Γ, from force constants, Born charges and Raman tensors by perturbation theory in r²SCAN, with Placzek's formula for a powder's areas at 532 nm and 300 K, off resonance", "program": "The DFT code, with our own scripts for the modes, their symmetries and their areas", "known_error": "In our tests on 40 insulators, half of 110 measured Raman lines were met within 1.4%, and nine in ten within 7%; the line of largest area was the one that is measured strongest in 8 of 10 crystals (whose spectra we took from memory), and no efficiency was set against a measured one."}, "notes": ["Strongest means of largest area. Widths aren't calculated, and a narrow line may stand taller.", "Only a few kinds of bond are examined in naming a mode's motion, so it may also stretch others.", "The values leave out spin–orbit coupling.", "The remaining notes are on the crystal's structure and ground state.", "The gap in r²SCAN is typically 20 to 30% too narrow, by our tests."], "caution": "Some of these results are doubtful; see the notes after them.", "structure": {"cell": {"a": 5.46, "b": 13.506, "c": 5.561}, "sites": [["Sn", "8e", 0.0476, 0.1505, 0.4651], ["C", "4a", 0, 0, 0], ["O", "4c", 0.25, 0.25, 0.2504], ["N", "8e", 0.1231, 0.0665, 0.0874]], "relaxed_in": "r²SCAN", "starting_structure": "a calculated one from the Materials Cloud three-dimensional crystals database, as copied in the data set Massive Atomic Diversity"}, "values": {"lines_allowed_by_symmetry": 30, "strongest_line_cm-1": 157, "strongest_line_percent_of_area": 22, "strongest_line_efficiency_1e-9_per_cm_per_sr": 880, "total_efficiency_1e-9_per_cm_per_sr": 4000, "lines": [{"frequency_cm-1": 45, "symmetry": "Ag", "area_percent_of_strongest": null, "kinetic_energy_and_motion": "Sn 94%"}, {"frequency_cm-1": 60, "symmetry": "B2g", "area_percent_of_strongest": 2, "kinetic_energy_and_motion": "Sn 91%"}, {"frequency_cm-1": 71, "symmetry": "B3g", "area_percent_of_strongest": 7, "kinetic_energy_and_motion": "Sn 98%"}, {"frequency_cm-1": 76, "symmetry": "B2g", "area_percent_of_strongest": 19, "kinetic_energy_and_motion": "Sn 93%"}, {"frequency_cm-1": 79, "symmetry": "B1g", "area_percent_of_strongest": 31, "kinetic_energy_and_motion": "Sn 87%"}, {"frequency_cm-1": 80, "symmetry": "B3g", "area_percent_of_strongest": 3, "kinetic_energy_and_motion": "Sn 75%, N 20%"}, {"frequency_cm-1": 100, "symmetry": "B2g", "area_percent_of_strongest": "<1", "kinetic_energy_and_motion": "Sn 67%, N 25%"}, {"frequency_cm-1": 114, "symmetry": "B1g", "area_percent_of_strongest": 6, "kinetic_energy_and_motion": "Sn 89%"}, {"frequency_cm-1": 135, "symmetry": "Ag", "area_percent_of_strongest": 21, "kinetic_energy_and_motion": "Sn 60%, N 38%"}, {"frequency_cm-1": 153, "symmetry": "B3g", "area_percent_of_strongest": 8, "kinetic_energy_and_motion": "Sn 89%"}, {"frequency_cm-1": 157, "symmetry": "Ag", "area_percent_of_strongest": 100, "kinetic_energy_and_motion": "Sn 65%, N 35%"}, {"frequency_cm-1": 164, "symmetry": "B1g", "area_percent_of_strongest": "<1", "kinetic_energy_and_motion": "Sn 78%, N 20%"}, {"frequency_cm-1": 169, "symmetry": "B2g", "area_percent_of_strongest": 24, "kinetic_energy_and_motion": "N 61%, Sn 31%; turns CN₂ groups"}, {"frequency_cm-1": 171, "symmetry": "B3g", "area_percent_of_strongest": 23, "kinetic_energy_and_motion": "N 64%, Sn 29%; turns CN₂ groups"}, {"frequency_cm-1": 202, "symmetry": "Ag", "area_percent_of_strongest": 4, "kinetic_energy_and_motion": "Sn 61%, N 30%"}, {"frequency_cm-1": 207, "symmetry": "B1g", "area_percent_of_strongest": 6, "kinetic_energy_and_motion": "N 63%, Sn 37%; turns CN₂ groups"}, {"frequency_cm-1": 241, "symmetry": "B3g", "area_percent_of_strongest": 9, "kinetic_energy_and_motion": "O 58%, N 40%; stretches Sn–O and Sn–N"}, {"frequency_cm-1": 279, "symmetry": "Ag", "area_percent_of_strongest": 36, "kinetic_energy_and_motion": "N 68%, O 19%; turns CN₂ groups"}, {"frequency_cm-1": 279, "symmetry": "B2g", "area_percent_of_strongest": "<1", "kinetic_energy_and_motion": "O 53%, N 40%"}, {"frequency_cm-1": 330, "symmetry": "B3g", "area_percent_of_strongest": 10, "kinetic_energy_and_motion": "N 64%, O 34%; turns CN₂ groups"}, {"frequency_cm-1": 349, "symmetry": "B1g", "area_percent_of_strongest": 31, "kinetic_energy_and_motion": "N 89%; turns CN₂ groups"}, {"frequency_cm-1": 356, "symmetry": "B2g", "area_percent_of_strongest": "<1", "kinetic_energy_and_motion": "N 64%, O 30%; turns CN₂ groups"}, {"frequency_cm-1": 358, "symmetry": "Ag", "area_percent_of_strongest": 71, "kinetic_energy_and_motion": "O 65%, N 28%; stretches Sn–O"}, {"frequency_cm-1": 512, "symmetry": "B1g", "area_percent_of_strongest": "<1", "kinetic_energy_and_motion": "O 92%; stretches Sn–O"}, {"frequency_cm-1": 518, "symmetry": "B2g", "area_percent_of_strongest": "<1", "kinetic_energy_and_motion": "O 90%; stretches Sn–O"}, {"frequency_cm-1": 566, "symmetry": "B3g", "area_percent_of_strongest": 3, "kinetic_energy_and_motion": "O 94%; stretches Sn–O"}, {"frequency_cm-1": 1342, "symmetry": "B2g", "area_percent_of_strongest": "<1", "kinetic_energy_and_motion": "N 100%; stretches C–N symmetrically"}, {"frequency_cm-1": 1342, "symmetry": "B1g", "area_percent_of_strongest": 8, "kinetic_energy_and_motion": "N 100%; stretches C–N symmetrically"}, {"frequency_cm-1": 1344, "symmetry": "B3g", "area_percent_of_strongest": "<1", "kinetic_energy_and_motion": "N 100%; stretches C–N symmetrically"}, {"frequency_cm-1": 1344, "symmetry": "Ag", "area_percent_of_strongest": 33, "kinetic_energy_and_motion": "N 100%; stretches C–N symmetrically"}], "optical_modes_by_where_symmetry_allows_them": {"Raman": "7Ag + 7B1g + 8B2g + 8B3g", "infrared": "9B1u + 10B2u + 10B3u", "neither Raman nor infrared": "10Au"}, "mean_electronic_permittivity": 5.66}, "ground_state": {"method": "r²SCAN", "program": "dft", "energy_above_hull_meV_per_atom": 78, "magnetic_order": "none"}, "notes_on_the_results": {"notes": ["Its lines under 50 cm⁻¹ aren't counted among the strongest, in the shares or in the efficiencies. They lie close to the laser's own line, and their areas go nearly as the inverse square of an unsure frequency. As calculated, and in percent of the strongest line above 50 cm⁻¹, the area is 7 at 45 cm⁻¹.", "The line at 358 cm⁻¹ is 71% as strong as the strongest, so the calculation's error could make them change places.", "In the vibration at 157 cm⁻¹, with the largest move of an atom taken as 0.1 Å, the first-order changes of length include +0.02 to +0.04 Å for Sn–N (2.23 to 2.42 Å long, and changing most at 2.23).", "With a least direct gap of only 1.93 eV in r²SCAN, the Raman strengths are rough, and in our test a gap of 1.2 eV gave ZnO the wrong strongest line. They grow fast as a gap narrows, so any error in the gap shows in them, and a laser of 2.33 eV that is near the real gap, or above it, gives other strengths, by resonance.", "A separate calculation of its harmonic spectrum, by frozen waves, found no imaginary mode at its own wavevectors."]}, "run_times": {"this_property": ["r²SCAN DFPT Γ-point phonons, permittivity and Born charges with their ground state (24 atoms, 40 k-points, further k-points of its own for the field's response): 1.8 min on 16 vCPUs (AMD EPYC).", "r²SCAN DFPT Γ-point phonons with their ground state (24 atoms, 168 k-points): 3.5 min on 16 vCPUs (AMD EPYC).", "r²SCAN DFPT Raman tensors and χ⁽²⁾ with their ground state (24 atoms, 40 k-points, 108-point k-mesh for the density and further k-points of its own for the field's response): 6.2 min on 16 vCPUs (AMD EPYC).", "Together these used 3.1 vCPU-hours."]}}